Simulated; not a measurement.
{"formula": "CdZnS2", "space_group": "Pmc2_1", "property": "point defect", "of": {"defect": "S vacancy", "site": ["S", "2a", 0, 0.1803, 0.3903]}, "method": {"name": "DD-RSH-CAM supercell at one k-point, with the atoms held where r²SCAN left them after a search in PBEsol, and corrected for its size", "program": "VASP 6.6.1, with our DFT code for the band gap and the permittivities, and pydefect 0.10.1 for the correction", "known_error": "Seven anion vacancies' levels were 0.2 eV from measured ones on average."}, "notes": ["The remaining notes are on the crystal's structure and ground state.", "The gap in r²SCAN is typically 20 to 30% too narrow, by our tests."], "caution": "Some of these results are doubtful; see the notes after them.", "structure": {"cell": {"a": 3.951, "b": 6.937, "c": 6.516}, "sites": [["Cd", "2a", 0, 0.1718, 0], ["Zn", "2b", 0.5, 0.338, 0.4961], ["S", "2a", 0, 0.1803, 0.3903], ["S", "2b", 0.5, 0.3533, 0.8548]], "relaxed_in": "r²SCAN", "starting_structure": "a calculated one from the Alexandria database"}, "values": {"host_band_gap_eV": 3.25, "stable_charges": [2, 0], "further_charges_may_be_stable": true, "transition_levels": [{"charges": "+2/0", "above_valence_band_eV": 1.74, "below_conduction_band_eV": 1.52}]}, "ground_state": {"method": "r²SCAN", "program": "our DFT code", "energy_above_hull_meV_per_atom": 13, "magnetic_order": "none"}, "notes_on_the_results": {"notes": ["Charges from +2 to 0 were calculated, in a supercell of 48 atoms whose images lie 9.5 Å apart. There, at one mean-value k-point, away from Γ, VASP relaxed eight defect structures with PBEsol, and then, with r²SCAN, the best at each charge that the defect held. A relaxation stops, often at its first step in the second functional, once it is predicted to gain under 4 meV more in the first or 8 meV in the second, and that gain is counted. One that runs out of steps may have up to 50 meV left. The size correction (after Kumagai and Oba) uses a static permittivity of 8.6 to 9.1 by axis. Of two sites it is on the one that is lowest at a charge of +2, by 0.14 eV in PBEsol. Its other charges were started only there, and on another site its levels may differ.", "VASP then ran DD-RSH-CAM on three of the defect's structures and on the perfect cell, with the atoms held. Those are the states that were stable in r²SCAN or might become so, and the hybrid hasn't tested any other charge. The valence-band top is the perfect cell's highest level, moved by r²SCAN's step from its k-point to the true top, and the gap of 3.3 eV is DD-RSH-CAM's by our DFT code. DD-RSH-CAM's share of exact exchange falls from 100% at short range to 18% at long range, which is the inverse of the crystal's electronic permittivity, and is half way between at 0.4 Å.", "As the Fermi level rises through the gap, the defect's charge goes from +2 to 0. (+2/0) lies 1.74 eV above the valence-band top and 1.52 eV below the conduction-band bottom. It takes more than one electron at once (negative U), and there the charge +1 lies 0.34 eV higher. No negative state was found to be stable in the gap.", "Counting from the valence-band top, the study from r²SCAN's energies, in HSE06's gap of 2.6 eV, has (+2/0) at 1.26 eV. That puts (+2/0) 1.36 eV below HSE06's conduction-band bottom.", "At a charge of +2, its 2 nearest Zn (at first 2.36 Å away) move about 0.65 Å outwards, and its 2 nearest Cd (at first 2.54 Å away) move about 0.65 Å outwards. At a charge of 0, its 2 nearest Zn (at first 2.36 Å away) move about 0.4 Å outwards, and its 2 nearest Cd (at first 2.54 Å away) move about 0.65 Å inwards.", "No run was made at a negative charge, since the search stops where PBEsol shows no level of the defect's own for more electrons, so such a state isn't ruled out.", "Another form of this crystal is 5 meV per atom lower, so this one may be unstable to a distortion that this supercell can't hold."]}, "run_times": {"this_property": ["Our DFT code, r²SCAN DFPT permittivity and Born charges with their ground state (8 atoms, 90 k-points, further k-points of its own for the field's response): 32 s on 16 vCPUs (AMD EPYC).", "Our DFT code, RPA@r²SCAN dielectric matrix at one q-point with its ground state (8 atoms, 2 k-points, 745 empty bands, 150 eV screening cutoff): 10 s on 16 vCPUs (AMD EPYC).", "Our DFT code, DD-RSH-CAM single point (8 atoms, 54 k-points): 31 s on 16 vCPUs (AMD EPYC).", "Our DFT code, r²SCAN single point (8 atoms, 54 k-points): 10 s on 4 vCPUs (AMD EPYC).", "Our DFT code, HSE06 single point (8 atoms, 54 k-points): 39 s on 16 vCPUs (AMD EPYC).", "Our DFT code, r²SCAN single point with band energies (8 atoms, 108 k-points, bands at 4 k-points): 12 s on 4 vCPUs (AMD EPYC).", "Our DFT code, r²SCAN DFPT Γ-point phonons, permittivity and Born charges with their ground state (8 atoms, 90 k-points, further k-points of its own for the field's response): 36 s on 16 vCPUs (AMD EPYC).", "pydefect, finite-size charge corrections, 9 runs: 2 to 3 s each on 4 vCPUs, summing to 19 s.", "Its runs, timed or not, include those on the perfect crystal, and the semilocal search for the defect's structures."]}}